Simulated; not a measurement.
{"formula": "CaNiRhGe2", "space_group": "I-4m2", "property": "optical response and colour of a metal", "method": {"name": "r²SCAN", "program": "dft", "known_error": "In our tests on 21 metals, its reflectance near 633 nm missed the measured one by 4 percentage points in the median, but by 19 to 28 in copper, TiN and AuAl₂, and in an earlier test by 38 in VN."}, "notes": ["The spectrum is that of independent particles, without local fields or spin–orbit coupling. The free electrons' damping isn't calculated, but taken as 0.1 eV. The transitions between bands are smeared by 0.1 eV, and their lifetimes, which would smooth peaks and dips, are left out.", "A reflectance is a flat surface's at normal incidence, and the colour is that of its mirror reflection in daylight. They and ε are means over polarisations. The film is free-standing and has that mean ε, and the sunlight is AM1.5G. The sphere is far smaller than the wavelength, and a value for a range is a mean over photon energy. The dip is the lowest clear local minimum from 390 to 750 nm, and its place is only rough.", "These are the figures of the magnetic order that is given, and can change much with that order. The plasma energy and colour can be far off if the moments are false.", "The lowest plasmon is taken as the first energy at which ε₁ rises through zero with an ε₂ under 2, or under 5 if that zero is sharp. The strongest peak of energy loss can lie far higher. Over 8 eV ε₁ often grazes zero, so the plasmon can be many eV wide, and another zero could have counted. Its energy hasn't been tested against measurement."], "caution": "The crystal's structure or ground state is in some doubt; see the notes after the results.", "values": {"unscreened_plasma_energy_of_free_electrons_eV": 4.34, "least_unscreened_plasma_energy_over_polarisations_eV": 4.19, "polarisation_of_plasmon_and_onset": "none, as they are those of the mean ε", "lowest_plasmon_eV": 15.65, "interband_onset_eV": null, "reflectance_percent": {"450 nm": 44, "550 nm": 41, "633 nm": 49, "650 nm": 51}, "permittivity_at_633_nm": {"ε1": -2.1, "ε2": 11}, "dip_in_reflectance": {"wavelength_nm": 510, "reflectance_percent": 39}, "interband_ε2": {"0.5 eV": 64, "0.75 eV": 33, "1 eV": 26, "1.25 eV": 19, "1.5 eV": 17, "2 eV": 11, "3 eV": 12, "5 eV": 5.6}, "plasmonic_quality_−ε1/ε2_at_633_nm": 0.18, "colour_CIELAB": {"L*": 71, "a*": 8, "b*": -1, "C*": 8}, "sunlight_absorbed_by_an_opaque_piece_percent": 44, "daylight_through_a_10_nm_film_percent": 38, "width_of_hyperbolic_range_eV": 0.0, "absorption_of_a_small_sphere_in_water_um2_per_um3": {"400 to 700 nm": 19, "700 to 1350 nm": 6.9}, "mean_interband_ε2_from_800_to_2500_nm": 29}, "structure": {"cell": {"a": 4.054, "c": 10.408}, "sites": [["Ca", "2a", 0, 0, 0], ["Ni", "2c", 0, 0.5, 0.25], ["Rh", "2d", 0, 0.5, 0.75], ["Ge", "4e", 0, 0, 0.3746]], "relaxed_in": "r²SCAN", "starting_structure": "a calculated one from the Open Quantum Materials Database"}, "ground_state": {"method": "r²SCAN", "program": "dft", "energy_above_hull_meV_per_atom": 39, "magnetic_order": "ferromagnetic", "kind_of_order_is_decided_in_this_method": false}, "notes_on_the_results": {"notes": ["The free electrons' plasma energy is 4.34 eV (4.2 across c and 4.6 along c). The mean ε₁ first rises through zero at 2.14 eV, but with an ε₂ of 11 that is too damped to count as a plasmon. The lowest zero that is sharp, or has little loss, is the plasmon at 15.65 eV.", "Up to 8 eV, the mean ε₂ of the transitions between bands has a local peak of 13 at 2.8 eV. It is already over 1 at 0.3 eV, the lowest energy that is looked at, so no onset is given. A clear window, in which it stays under 1 just above the plasmon, is looked for only where the plasmon lies under 5 eV.", "Between 0.5 and 5 eV, a small sphere of it in water absorbs with its most prominent peak at 2.12 eV, where its cross-section for each volume is 21 μm² per μm³ and ε is −1.3 + 6.7i for the polarisation that absorbs most. By 5 eV that cross-section has risen further, to 57. The sphere's plasmon needs ε₁ near −3.5 and a small ε₂.", "From 2.75 eV to 4.21 eV, ε₁ is negative for one polarisation and positive for another, and that is the widest of several such stretches. But to count as hyperbolic it has to be larger in size than ε₂ in both, and no such range is 0.05 eV wide. Within that stretch it comes nearest at 3.12 eV, where ε is −1.9 + 12i across c and 2.1 + 13i along c.", "The remaining notes are on the crystal's structure and ground state.", "The magnetic order is undecided, since the lowest states are too close to rank with confidence. DFT often gives a metal weak moments that the real one lacks, so this one's may not be real."]}, "run_times": {"this_property": ["r²SCAN single point with independent-particle optics (5 atoms, 1,152 k-points, 288-point k-mesh for the optics, 79 bands, k·p interpolation between the k-points, spin-polarised): 1.7 min on 4 vCPUs (AMD EPYC)."]}}